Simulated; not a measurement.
{"formula": "AsPSe4", "space_group": "C2/c", "property": "Bader charges", "method": {"name": "r²SCAN+rVV10, with Bader's analysis of the density", "program": "our DFT code", "known_error": "In our tests on over 100 crystals, our DFT code's and VASP's mean charges of an element differed by 0.01 e in the median, and by about 0.3 e at most, in perchlorates, where our DFT code's match a calculation with all the electrons."}, "notes": ["Sites are numbered by element in the order of the structure's list, and are given only where an element's atoms differ by 0.05 e or more.", "A Bader charge is not an oxidation state: in a salt it's usually smaller, and in an alloy it also counts how the atoms share the space.", "Our own script averages the atoms' charges, and gives any maximum of the density on a bond between two like atoms of a non-metal or metalloid to those atoms."], "caution": "The crystal's structure or ground state is in some doubt; see the notes after the results.", "values": {"mean_charges_e": {"As": 0.6, "P": 0.52, "Se": -0.28}, "charges_of_unlike_sites_e": {"Se1": -0.34, "Se2": -0.22}, "mean_basin_volumes_Å3": {"As": 22.9, "P": 15.3, "Se": 34.5}}, "structure": {"cell": {"a": 6.422, "b": 12.097, "c": 9.537, "beta": 107.27}, "sites": [["As", "4e", 0, 0.1365, 0.25], ["P", "4e", 0, 0.6035, 0.25], ["Se", "8f", 0.0854, 0.3051, 0.5772], ["Se", "8f", 0.2047, -0.001, 0.1528]], "relaxed_in": "r²SCAN+rVV10", "starting_structure": "a calculated one from the Alexandria database"}, "ground_state": {"method": "r²SCAN+rVV10", "program": "our DFT code", "energy_above_hull_meV_per_atom": 112, "magnetic_order": "none"}, "notes_on_the_results": {"notes": ["The remaining notes are on the crystal's structure and ground state.", "At its size, the gap in r²SCAN+rVV10 is typically 20 to 40% too narrow, by our tests, and can be under half the real one."]}, "run_times": {"this_property": ["Our DFT code, r²SCAN+rVV10 single point with Bader charges (12 atoms, 120 k-points): 18 s on 16 vCPUs (AMD EPYC)."]}}